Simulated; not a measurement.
{"formula": "Gd3Ir", "space_group": "Pnma", "property": "magnetic ground state among collinear orders", "method": {"name": "r²SCAN", "program": "dft", "known_error": "On compounds whose moments are Gd's in our tests, it told rightly whether a magnet has a net moment or is an antiferromagnet in 74 of 88, and gave a net moment to 14 of the 68 antiferromagnets. Its competing phases and elements may have used any of our builds. Put on one zero, their energies agreed within 0.13 meV per atom in nine of ten, but about one magnetic run in fifty ended in another state."}, "notes": ["The moments are spins alone, and a site's is that within a sphere whose radius is about 0.4 of its atom's shortest bond.", "A label such as Gd1 counts that element's sites, in the structure's order.", "The values with spin–orbit coupling rest on a further run, with no atom moved and the spins started along c. All the others leave it out.", "The polarisation is averaged over about 0.1 eV.", "r²SCAN can choose the wrong magnetic order in a metal."], "caution": "Some of these results are doubtful; see the notes after them.", "structure": {"cell": {"a": 7.152, "b": 9.761, "c": 6.417}, "sites": [["Gd", "4c", 0.043, 0.25, 0.1503], ["Gd", "8d", 0.1721, 0.0668, 0.6743], ["Ir", "4c", 0.3803, 0.25, 0.9401]], "relaxed_in": "r²SCAN", "starting_structure": "a calculated one from the Open Quantum Materials Database"}, "values": {"magnetic_order": "ferromagnetic", "kind_of_order_is_decided_in_this_method": true, "net_moment_μB_per_formula_unit": 23.01, "magnetisation_T": 2.39, "site_moments_μB": {"Gd1": 7.18, "Gd2": 7.2, "Ir": -0.14}, "spin_polarisation_at_fermi_level_percent": 20, "with_spin_orbit": {"sizes_of_spin_moments_μB": {"Gd": 7.16}, "net_spin_moment_μB_per_formula_unit": 22.89}, "without_it_on_the_same_k_points": {"sizes_of_spin_moments_μB": {"Gd": 7.19}, "net_spin_moment_μB_per_formula_unit": 22.97}, "list_of_orders": [{"order": "parallel spins", "energy_meV_per_magnetic_atom": 0}, {"order": "spins opposed in half of the Gd2–Gd2 pairs at 3.57 Å, none of the Gd1–Gd2 pairs at 3.63 Å and none of the Gd2–Gd2 pairs at 3.64 Å", "energy_meV_per_magnetic_atom": 18.5}, {"order": "spins opposed in half of the Gd2–Gd2 pairs at 3.57 Å, all of the Gd1–Gd2 pairs at 3.63 Å and all of the Gd2–Gd2 pairs at 3.64 Å", "energy_meV_per_magnetic_atom": 21}]}, "ground_state": {"method": "r²SCAN", "program": "dft", "energy_above_hull_meV_per_atom": 5}, "notes_on_the_results": {"notes": ["By their coarse meshes of k-points, the list's energies can be several meV off.", "This is the lowest state found from ten collinear starts. The list's distances and energies, per Gd, are from rougher runs with fewer k-points, on the structure relaxed from parallel spins. With the two compared states relaxed and with the full k-points, the best other state lies 6.6 meV per Gd higher. The list leaves out further states, from +22 up.", "The best other state, which lay at +18.5 meV per Gd in the rougher runs, has relaxed into a structure that differs from the ground state's by a strain of up to 3.2% and shifts of up to 0.13 Å. A start with parallel spins that is relaxed from there reaches no clearly lower form."]}}